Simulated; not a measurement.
{"formula": "RbMg(NH)(NH2)", "space_group": "Pnma", "property": "band gap", "method": {"name": "HSE06, without phonons or spin–orbit coupling, but for the values that name the coupling", "program": "dft", "known_error": "In our tests on 150 semiconductors to which it gave 1 to 4 eV, HSE06 missed the measured gap by 0.3 eV on average, and was up to about 1 eV too narrow in ionic ones."}, "structure": {"cell": {"a": 9.352, "b": 3.695, "c": 9.988}, "sites": [["Rb", "4c", 0.1799, 0.25, 0.1229], ["Mg", "4c", 0.4802, 0.25, 0.8938], ["N", "4c", 0.0586, 0.25, 0.8017], ["N", "4c", 0.1147, 0.25, 0.4388], ["H", "4c", 0.2225, 0.25, 0.4232], ["H", "8d", 0.1196, 0.0351, 0.8308]], "relaxed_in": "r²SCAN+rVV10", "starting_structure": "a calculated one from the Open Quantum Materials Database"}, "values": {"band_gap_eV": 3.18, "gap_type": "direct", "valence_top_at": "Γ", "conduction_bottom_at": "Γ", "least_direct_gap_eV": 3.18, "band_gap_with_spin_orbit_eV": 3.18}, "ground_state": {"method": "r²SCAN+rVV10", "program": "dft", "energy_above_hull_meV_per_atom": 0, "band_gap_eV": 2.35, "magnetic_order": "none"}, "notes_on_the_results": {"notes": ["Spin–orbit coupling doesn't change the gap in r²SCAN on this structure, and so is taken not to change HSE06's."]}, "run_times": {"this_property": ["HSE06 single point with band energies (28 atoms, 32 k-points, bands at 1 k-point): 17 s on 16 vCPUs (Intel Xeon).", "r²SCAN single point (28 atoms, 36 k-points): 26 s on 4 vCPUs (Intel Xeon).", "r²SCAN single point (28 atoms, 126 k-points): 16 s on 16 vCPUs (Intel Xeon).", "r²SCAN single point with band energies (28 atoms, 36 k-points, bands at 66 k-points): 13 s on 16 vCPUs (Intel Xeon).", "r²SCAN single point with band energies (28 atoms, 36 k-points, bands at 4 k-points): 25 s on 4 vCPUs (Intel Xeon).", "r²SCAN+SOC single point with band energies (28 atoms, 36 k-points, with a search for the band edges over many further k-points): 17 s on 16 vCPUs (Intel Xeon).", "Together these used 20 vCPU-minutes.", "Of these, the runs added for a study of the band edges with spin–orbit coupling (methods run: r²SCAN, r²SCAN+SOC) used 16 vCPU-minutes.", "A calculation may also rest on runs that weren't added for it."]}}